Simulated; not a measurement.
{"formula": "Sr6Ag2Au", "space_group": "P2_1/c", "property": "orbital make-up of the electronic states", "method": {"name": "r²SCAN, with Löwdin's projections of the states", "program": "our DFT code", "known_error": "In our tests on 61 crystals, our DFT code and VASP agreed within 0.05 eV on a centre and 1 point on a share nine times in ten, but another choice of orbitals often changes a share by 10 to 60% of itself, and typically moves a centre by 0.1 eV, or by 0.3 for an early metal's d and 0.7 for a metal's p."}, "notes": ["Our DFT code projects the states on free atoms' orbitals, made orthogonal by Löwdin's method, and our own script averages over energy, so counts and shares are approximate.", "A shell's centre is the mean energy of the middle 80% of its filled states, over all its element's atoms, and its marks are the means around their 10% and 90% points. Its count includes its share of the bonds, so a formally empty shell has one too.", "Energies are from the Fermi level, and states are counted down to −12 eV. A shell may have gaps between its marks, so its centre is a mean and needn't be a level. Weight in a distant band can pull a mark far out, and the centre too.", "Densities of states are of both spins, and are converged to about 5%, except beside narrow peaks and in dips. Those at the Fermi level are averaged over about 0.1 eV, so beside a steep edge they take in its tail.", "The rest of the states lies in shells that aren't named, such as most elements' outer s, or in no orbital, as between the atoms. Most metals' empty p shells aren't projected on, so their neighbours' counts and shares take in part of that weight.", "The empty d shell of Sr is projected on for the shares, and not for the counts.", "The d shell of Sr is wide enough to take in part of the neighbours' states, so its weight at the Fermi level can be too high.", "These states are calculated without spin–orbit coupling, which would split Au 5d."], "values": {"filled_shells": {"Ag 4d": {"electrons_per_atom": 9.9, "centre_eV": -4.91, "lower_mark_eV": -5.0, "upper_mark_eV": -4.8}, "Au 5d": {"electrons_per_atom": 9.9, "centre_eV": -5.07, "lower_mark_eV": -5.1, "upper_mark_eV": -4.9}}, "states_at_the_fermi_level_per_eV_per_atom": 0.73, "mean_states_per_eV_per_atom_in_ranges_from_the_fermi_level": {"−1.5 to 0 eV": 0.55, "−0.3 to 0 eV": 0.61, "0 to 0.3 eV": 0.81, "0 to 1.5 eV": 1.13}, "shares_at_the_fermi_level_percent": {"Sr 4d": 65, "Ag 4d": 1, "the rest": 34}, "states_at_the_fermi_level_per_eV_per_atom_of_its_element": {"Sr 4d": 0.72, "Ag 4d": 0.021, "Au 5d": 0.028}}, "structure": {"cell": {"a": 7.579, "b": 8.442, "c": 13.524, "beta": 123.65}, "sites": [["Sr", "4e", 0.0995, 0.1779, 0.4319], ["Sr", "4e", 0.2676, 0.6763, 0.4314], ["Sr", "4e", 0.4043, 0.043, 0.2504], ["Ag", "4e", 0.1955, 0.117, 0.7481], ["Au", "2a", 0, 0, 0]], "relaxed_in": "r²SCAN", "starting_structure": "a calculated one from the Alexandria database"}, "ground_state": {"method": "r²SCAN", "program": "our DFT code", "energy_above_hull_meV_per_atom": 25, "magnetic_order": "none"}, "notes_on_the_results": {"notes": ["Within 1.5 eV of the Fermi level the density of states, per eV and atom and averaged over about 0.1 eV, is highest (1.42) at +1.25 eV. Within 1.5 eV of the Fermi level it is lowest (0.42) at −0.55 eV."]}, "run_times": {"this_property": ["Our DFT code, r²SCAN single point with density of states, 2 runs (18 atoms, 100 k-points, 432-point k-mesh for the density of states): 1.8 to 2.0 min each on 16 vCPUs (AMD EPYC).", "Of these, the runs added for the analysis of the shells (methods run: r²SCAN) used 32 vCPU-minutes.", "Of these, the runs added for the analysis of the Fermi level (methods run: r²SCAN) used 28 vCPU-minutes.", "A calculation may also rest on runs that weren't added for it."]}}